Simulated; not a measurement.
{"formula": "YMnInS3", "space_group": "Pnma", "property": "Bader charges", "method": {"name": "r²SCAN+rVV10, with Bader's analysis of the density", "program": "our DFT code", "known_error": "In our tests on over 100 crystals, our DFT code's and VASP's mean charges of an element differed by 0.01 e in the median, and by about 0.3 e at most, in perchlorates, where our DFT code's match a calculation with all the electrons."}, "notes": ["Sites are numbered by element in the order of the structure's list, and are given only where an element's atoms differ by 0.05 e or more.", "A Bader charge is not an oxidation state: in a salt it's usually smaller, and in an alloy it also counts how the atoms share the space.", "Our own script averages the atoms' charges, and gives any maximum of the density on a bond between two like atoms of a non-metal or metalloid to those atoms.", "The remaining notes are on the crystal's structure and ground state.", "Without a U, the gap in r²SCAN+rVV10 of a compound with moments on an open d shell can be several times too narrow.", "r²SCAN+rVV10 can choose the wrong magnetic order, or give one to a crystal that really has none."], "values": {"mean_charges_e": {"Y": 2.0, "Mn": 1.13, "In": 0.69, "S": -1.27}, "charges_of_unlike_sites_e": {"S1": -1.32, "S2": -1.27, "S3": -1.23}, "mean_basin_volumes_Å3": {"Y": 14.2, "Mn": 12.7, "In": 28.7, "S": 30.7}}, "structure": {"cell": {"a": 13.666, "b": 3.956, "c": 10.922}, "sites": [["Y", "4c", 0.0251, 0.25, 0.1545], ["Mn", "4c", 0.4648, 0.25, 0.9086], ["In", "4c", 0.2455, 0.25, 0.4717], ["S", "4c", 0.1015, 0.25, 0.9262], ["S", "4c", 0.3567, 0.25, 0.7364], ["S", "4c", 0.4327, 0.25, 0.1207]], "relaxed_in": "r²SCAN+rVV10", "starting_structure": "a calculated one from the Open Quantum Materials Database"}, "ground_state": {"method": "r²SCAN+rVV10", "program": "our DFT code", "energy_above_hull_meV_per_atom": 96, "magnetic_order": "antiferromagnetic"}, "run_times": {"this_property": ["Our DFT code, r²SCAN+rVV10 single point with Bader charges (24 atoms, 72 k-points, spin-polarised): 94 s on 16 vCPUs (Intel Xeon)."]}}